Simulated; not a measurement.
{"formula": "Y4Rh3Ir", "space_group": "P4/mmm", "property": "Bader charges", "method": {"name": "r²SCAN, with Bader's analysis of the density", "program": "our DFT code", "known_error": "In our tests on over 100 crystals, our DFT code's and VASP's mean charges of an element differed by 0.01 e in the median, and by about 0.3 e at most, in perchlorates, where our DFT code's match a calculation with all the electrons."}, "notes": ["Sites are numbered by element in the order of the structure's list, and are given only where an element's atoms differ by 0.05 e or more.", "A Bader charge is not an oxidation state: in a salt it's usually smaller, and in an alloy it also counts how the atoms share the space.", "Our own script averages the atoms' charges, and gives any maximum of the density on a bond between two like atoms of a non-metal or metalloid to those atoms.", "Electrons between the atoms, as in an electride, count as an atom's unless the density has a maximum there.", "The values leave out spin–orbit coupling."], "structure": {"cell": {"a": 4.832, "c": 6.83}, "sites": [["Y", "4i", 0, 0.5, 0.2511], ["Rh", "1a", 0, 0, 0], ["Rh", "1b", 0, 0, 0.5], ["Rh", "1c", 0.5, 0.5, 0], ["Ir", "1d", 0.5, 0.5, 0.5]], "relaxed_in": "r²SCAN", "starting_structure": "a calculated one from the Alexandria database"}, "values": {"mean_charges_e": {"Y": 1.63, "Rh": -1.52, "Ir": -1.97}, "charges_of_unlike_sites_e": {"Rh1": -1.62, "Rh2": -1.45, "Rh3": -1.5}, "mean_basin_volumes_Å3": {"Y": 14.3, "Rh": 24.9, "Ir": 27.7}}, "ground_state": {"method": "r²SCAN", "program": "our DFT code", "energy_above_hull_meV_per_atom": 0, "magnetic_order": "none"}, "run_times": {"this_property": ["Our DFT code, r²SCAN single point with Bader charges (8 atoms, 500 k-points): 19 s on 4 vCPUs (AMD EPYC)."]}}